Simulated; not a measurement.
{"formula": "ScSbSe3", "space_group": "R3m", "property": "point defect", "of": {"defect": "Sc on Sb's site"}, "method": {"name": "DD-RSH-CAM supercell at one k-point, with the atoms held where r²SCAN+rVV10 left them after a search in PBEsol, and corrected for its size", "program": "VASP 6.6.1, with our DFT code for the band gap and the permittivities, and pydefect 0.10.1 for the correction"}, "notes": ["Charges from +2 to −2 were calculated, in a supercell of 50 atoms whose images lie 10.4 Å apart. There, at one mean-value k-point, away from Γ, VASP relaxed 15 defect structures with PBEsol, and then, with r²SCAN+rVV10, the best at each charge that the defect held. A relaxation stops, often at its first step in the second functional, once it is predicted to gain under 4 meV more in the first or 8 meV in the second, and that gain is counted. One that runs out of steps may have up to 50 meV left. The size correction (after Kumagai and Oba) uses a static permittivity of 12 to 53 by axis.", "Where Sc has a partly filled d or f shell, its levels are less sure, since its structures and spins come from semilocal functionals, and a hybrid too can misplace such a shell.", "An electron that might trap itself beside it wasn't sought. Only the nearest neighbours are listed, so longer bonds may be left out.", "The remaining notes are on the crystal's structure and ground state.", "Without spin–orbit coupling, a narrow gap in r²SCAN+rVV10 of a compound of Sb, Te, Hg or Tl can be too wide as well as too narrow.", "With spin–orbit coupling a gap in r²SCAN+rVV10 is usually too narrow, so it needn't be nearer the real one than the gap without."], "values": {"host_band_gap_eV": 1.26, "stable_charges": [0], "transition_levels": []}, "structure": {"cell": {"a": 3.935, "c": 28.501}, "sites": [["Sc", "3a", 0, 0, 0], ["Sb", "3a", 0, 0, 0.2031], ["Se", "3a", 0, 0, 0.38], ["Se", "3a", 0, 0, 0.6077], ["Se", "3a", 0, 0, 0.8157]], "relaxed_in": "r²SCAN+rVV10", "starting_structure": "a calculated one, made by putting other elements into a structure from the Materials Project or the Crystallography Open Database and relaxing it with the learned potential PET-OMat"}, "ground_state": {"method": "r²SCAN+rVV10", "program": "our DFT code", "energy_above_hull_meV_per_atom": 41, "magnetic_order": "none"}, "notes_on_the_results": {"notes": ["VASP then ran DD-RSH-CAM on one of the defect's structures and on the perfect cell, with the atoms held. Those are the states that were stable in r²SCAN or might become so, with any other spin that lay lowest in PBEsol but that neither of the two could hold, and the hybrid hasn't tested any other charge. The valence-band top is the perfect cell's highest level, moved by r²SCAN's step from its k-point to the true top, and the gap of 1.3 eV is DD-RSH-CAM's by our DFT code. These values leave out spin–orbit coupling, which narrows the ground state's gap by 0.26 eV. DD-RSH-CAM's share of exact exchange falls from 100% at short range to 8% at long range, which is the inverse of the crystal's electronic permittivity, and is half way between at 0.4 Å.", "The defect is neutral at every Fermi level, with no level found in the gap. No positive state was found to be stable in the gap. No negative state was found to be stable in the gap.", "Counting from the valence-band top, the study from r²SCAN+rVV10's energies, in HSE06's gap of 1.2 eV, has no level in the gap.", "At a charge of 0, it has 6 Se at 2.74 to 2.79 Å, where Sb had 6 Se at 2.75 to 3.05 Å, and lies 0.4 Å off the site.", "The remaining notes are on the crystal's structure and ground state.", "Another structure of this formula, one from Alexandria in space group P2_1/m, lies 14 meV per atom below the crystal."], "on_the_method": {"known_error": "This sort of defect wasn't checked systematically, but donors' levels deeper than 0.1 eV were 0.4 eV from measured ones on average, and anion vacancies' 0.2 eV."}}, "run_times": {"this_property": ["Our DFT code, r²SCAN DFPT permittivity and Born charges with their ground state (5 atoms, 242 k-points, further k-points of its own for the field's response): 21 s on 16 vCPUs (AMD EPYC).", "Our DFT code, RPA@r²SCAN dielectric matrix at one q-point with its ground state (5 atoms, 4 k-points, 1,144 empty bands, 150 eV screening cutoff): 9 s on 16 vCPUs (AMD EPYC).", "Our DFT code, DD-RSH-CAM single point (5 atoms, 121 k-points): 31 s on 16 vCPUs (AMD EPYC).", "Our DFT code, DD-RSH-CAM's screened stand-in single point with band energies (5 atoms, 121 k-points, bands at 3 k-points): 67 s on 16 vCPUs (AMD EPYC).", "Our DFT code, r²SCAN single point, 2 runs (5 atoms): 6 s (100 k-points) and 7 s (392 k-points) on 4 vCPUs (AMD EPYC).", "Our DFT code, r²SCAN single point with band energies, 4 runs (5 atoms, 100 k-points): from 7 s (bands at 60 k-points) to 9 s (bands at 19 k-points) on 4 vCPUs (AMD EPYC), summing to 31 s.", "Our DFT code, HSE06 single point with band energies (5 atoms, 121 k-points, bands at 3 k-points): 56 s on 16 vCPUs (AMD EPYC).", "Our DFT code, r²SCAN single point with band energies (5 atoms, 169 k-points, bands at 4 k-points): 7 s on 4 vCPUs (AMD EPYC).", "Our DFT code, r²SCAN DFPT Γ-point phonons, permittivity and Born charges with their ground state (5 atoms, 242 k-points, further k-points of its own for the field's response): 38 s on 16 vCPUs (AMD EPYC).", "pydefect, finite-size charge corrections, 12 runs: 2 to 4 s each on 4 vCPUs (Intel Xeon), summing to 29 s.", "Its runs, timed or not, include those on the perfect crystal, and the semilocal search for the defect's structures."]}}